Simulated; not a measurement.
{"formula": "Ba3Ta2Se9", "space_group": "P2_1/c", "property": "relaxed structure and ground state", "method": {"name": "BLYP", "program": "dft", "in_general": "The crystal is relaxed with density functional theory in a plane-wave PAW code, using BLYP, a GGA functional, with spin. DFT starts from a learned potential's guess (PET-MAD or PET-OMat) where that lies near the starting structure, and from the starting structure too where the guess goes far. A few collinear magnetic orders are tried wherever a moment survives, and the relaxation keeps the starting symmetry unless such an order lowers it. All this is at 0 K, for perfectly ordered crystals, without zero-point energy, spin–orbit coupling, a Hubbard U or long-range dispersion forces."}, "structure": {"cell": {"a": 7.825, "b": 13.205, "c": 18.751, "beta": 90.06}, "sites": [["Ba", "4e", 0.22, 0.0876, 0.0733], ["Ba", "4e", 0.2562, 0.0158, 0.4089], ["Ba", "4e", 0.2287, 0.7968, 0.7272], ["Ta", "4e", 0.1887, 0.0857, 0.8472], ["Ta", "4e", 0.2523, 0.0902, 0.6376], ["Se", "4e", 0.02, 0.009, 0.2296], ["Se", "4e", 0.022, 0.6489, 0.5684], ["Se", "4e", -0.0213, 0.1994, 0.6246], ["Se", "4e", 0.1573, 0.567, 0.0772], ["Se", "4e", 0.1981, 0.2364, 0.7429], ["Se", "4e", 0.3462, 0.5387, 0.4177], ["Se", "4e", 0.3972, 0.2425, 0.8519], ["Se", "4e", 0.4601, 0.4809, 0.2261], ["Se", "4e", 0.435, 0.1675, 0.5492]], "relaxed_in": "BLYP", "starting_structure": "a measured one from the Crystallography Open Database", "before_relaxation": {"space_group": "P2_1/c", "cell": {"a": 7.358, "b": 12.374, "c": 17.593, "beta": 97.36}, "sites": [["Ba", "4e", 0.2377, 0.0887, 0.084], ["Ba", "4e", 0.2449, 0.0703, 0.4203], ["Ba", "4e", 0.246, 0.7416, 0.7472], ["Ta", "4e", 0.2196, 0.0565, 0.8505], ["Ta", "4e", 0.2747, 0.0656, 0.6539], ["Se", "4e", 0.0017, 0.025, 0.2511], ["Se", "4e", 0.0022, 0.6521, 0.582], ["Se", "4e", 0.0106, 0.1902, 0.6153], ["Se", "4e", 0.2022, 0.5868, 0.0711], ["Se", "4e", 0.256, 0.2295, 0.7588], ["Se", "4e", 0.3127, 0.5838, 0.4398], ["Se", "4e", 0.4675, 0.2045, 0.8821], ["Se", "4e", 0.4916, 0.5177, 0.2596], ["Se", "4e", 0.4952, 0.1578, 0.585]]}}, "values": {"volume_Å3_per_atom": 34.6, "density_g_per_cm3": 5.09, "formation_energy_eV_per_atom": -1.356, "band_gap_eV": 1.69, "least_direct_gap_eV": 1.71, "magnetic_order": "none"}, "measured": ["The calculation began from the structure of COD 4337480 (Chung and Lee, Inorganic Chemistry, 2013, doi:10.1021/ic4013763)."], "notes_on_the_results": {"notes": ["Relaxed Ba₃Ta₂Se₉: space group P2_1/c, 56 atoms in the primitive cell, 34.60 Å³ per atom, 5.09 g/cm³", "Neighbours: Ba1 has 8 Se at 3.36 to 3.94 Å [1 more Se at 4.48 Å]. Ba2 has 8 Se at 3.32 to 3.84 Å [2 more Se at 4.54 to 4.65 Å]. Ba3 has 7 Se (6 at 3.32 to 3.48 and 1 at 3.91 Å) [2 more Se at 4.28 to 4.36 Å]. Ta1 has 6 Se (5 at 2.43 to 2.79 and 1 at 3.23 Å). Ta2 has 6 Se (5 at 2.42 to 2.79 and 1 at 3.53 Å) [TaSe₆ octahedron, uneven bonds, angles 64 to 106°]. Se1 has 2 Ta at 2.51 and 3.53 Å and 3 Ba (1 at 3.32, 1 at 3.48 and 1 at 3.84 Å). Se2 has 1 Ta at 2.43 Å and 3 Ba (1 at 3.36, 1 at 3.49 and 1 at 3.91 Å). Se3 has 1 Ta at 2.59 Å, 1 Se at 2.85 Å (Ta–Se–Se 62°) and 3 Ba (1 at 3.44, 1 at 3.47 and 1 at 3.52 Å). Se4 and Se9 have 1 Ta at 2.42 to 2.48 Å and 3 Ba at 3.32 to 3.67 Å. Se5 has 2 Se at 2.57 and 2.85 Å, 2 Ta at 2.79 Å and 2 Ba at 3.48 and 3.94 Å. Se6 has 1 Ta at 2.44 Å and 2 Ba at 3.46 and 3.51 Å. Se7 has 1 Se at 2.57 Å, 1 Ta at 2.64 Å (Se–Se–Ta 65°) and 2 Ba at 3.36 and 3.54 Å. Se8 has 2 Ta at 2.50 and 3.23 Å and 2 Ba at 3.40 and 3.45 Å. The shortest Ta–Ta distance is 3.96 Å.", "DFT ends in this structure both from the starting structure and from a learned potential's guess.", "Formation energy: −1.356 eV per atom, from bcc Ba (space group Im-3m), bcc Ta (space group Im-3m) and trigonal Se (space group P3_121).", "Magnetism: no moments survive from a start with parallel spins.", "Band gap (BLYP): 1.69 eV, indirect, from a point near k = (0, 0.33, 0) to Γ. At their nearest, the two edges' k-points lie 0.16 Å⁻¹ apart. The least direct gap is 1.71 eV, at Γ. Here k is in the reciprocal axes of the conventional cell."]}, "run_times": {"this_calculation": ["The learned potential PET-MAD, first guess at the structure, which DFT may not use (56 atoms): 14 s on 4 vCPUs (AMD EPYC).", "BLYP single point, 3 runs (56 atoms): from 22 s to 50 s (both of those: 6 k-points, spin-polarised) on 16 vCPUs, summing to 2.0 min.", "BLYP relaxation, 4 runs (56 atoms): from 14 s (4 k-points, 2 steps) to 1.7 min (4 k-points, 11 steps) on 16 vCPUs, summing to 3.4 min.", "BLYP single point with band energies, 2 runs (56 atoms, 6 k-points): 46 s (bands at 15 k-points) and 1.7 min (bands at 33 k-points) on 16 vCPUs (Intel Xeon).", "Together these used 2.1 vCPU-hours."]}}